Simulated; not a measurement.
{"formula": "AuBS2", "space_group": "C2/c", "property": "one free layer's structure and bands, and the energy to peel it off the crystal", "method": {"name": "r²SCAN+rVV10, with HSE06 for the gap that is marked so", "program": "dft", "known_error": "In our tests its exfoliation energies lay within the wide scatter of measurements for three crystals and 35% under the one measurement for a fourth, the gaps of 11 monolayers were on average a fifth narrower than tunnelling spectra give on a substrate (which itself narrows them), and the ionisation energies of three dichalcogenides were within 0.15 eV of the usual values on a substrate, so that with the narrow gaps their affinities came out 0.4 to 0.6 eV too large, while wide-gap BN's ionisation energy was 1.5 eV too small. Those tests were all without HSE06."}, "notes": ["Here k is in the reciprocal vectors of the layer's cell.", "The layer's other figures leave out spin–orbit coupling.", "The shortest contact between the crystal's layers is S–S.", "The layer was relaxed with about 14 Å of vacuum between its images, keeping its symmetry, and wasn't tested for distortions or unstable vibrations. Its cell is converged to about 0.3% by its stress, with any steps made between relaxations in fixed cells.", "The space group and the ground state are the bulk crystal's, as are the sizes of the errors in the later notes, though their warnings about the method hold for the layer too.", "The remaining notes are on the crystal's structure and ground state.", "The gap in r²SCAN+rVV10 is typically 20 to 30% too narrow, by our tests."], "caution": "Some of these results are doubtful; see the notes after them.", "values": {"exfoliation_energy_meV_per_Å2": 15.6, "exfoliation_energy_meV_per_atom": 66, "layer_band_gap_eV": 2.08, "layer_gap_is_direct": false, "layer_least_direct_gap_eV": 2.54, "layer_valence_top_at": "k = (0, 0.5)", "layer_conduction_bottom_at": "a point near k = (0.38, 0.31)", "layer_band_gap_hse06_eV": 2.69, "layer_band_gap_with_spin_orbit_eV": 2.0, "layer_ionisation_energy_eV": 5.69, "layer_electron_affinity_eV": 3.61, "layer_magnetic_order": "none", "layer_thickness_between_outermost_nuclei_Å": 2.08, "layer_strain_when_freed_percent": {"least": -2.3, "greatest": 2.0}, "layer_spacing_in_the_crystal_Å": 4.88, "shortest_contact_between_layers_Å": 3.46}, "structure": {"free_layer": {"layer_group_in_its_standard_setting": "cmme", "cell": {"a": 5.206, "b": 7.001, "gamma": 111.83}, "columns": ["element", "x", "y", "height_Å"], "atoms": [["Au", 0.25, 0.5, -0.726], ["Au", 0.75, 0.5, 0.726], ["B", 0.25, 0.0, 0.0], ["B", 0.75, 0.0, 0.0], ["S", 0.0741, 0.1482, -1.041], ["S", 0.4259, 0.8518, -1.041], ["S", 0.5741, 0.1482, 1.041], ["S", 0.9259, 0.8518, 1.041]], "relaxed_in": "r²SCAN+rVV10"}, "bulk_crystal": {"cell": {"a": 7.129, "b": 9.767, "c": 5.203, "beta": 113.86}, "sites": [["Au", "4e", 0, 0.0742, 0.25], ["B", "4e", 0, 0.4957, 0.25], ["S", "8f", 0.1489, 0.3944, 0.5882]], "relaxed_in": "r²SCAN+rVV10", "starting_structure": "a calculated one from the Alexandria database"}}, "ground_state": {"method": "r²SCAN+rVV10", "program": "dft", "energy_above_hull_meV_per_atom": 74, "magnetic_order": "none"}, "notes_on_the_results": {"notes": ["Where the edges lie is less sure than the gap, since other valleys may come close.", "In HSE06, by the DFT code, at the same positions and without spin–orbit coupling, the layer's gap is 2.69 eV, indirect by 0.56 eV. The crystal's gap in HSE06 is 2.27 eV.", "In the DFT code's r²SCAN+rVV10, the layer's gap is 2.00 eV with spin–orbit coupling and 2.08 eV without."]}, "run_times": {"this_property": ["r²SCAN+rVV10 single point, 8 runs (8 atoms): from 10 s to 12 s (both of those: 120 k-points) on 4 vCPUs (AMD EPYC), summing to 87 s.", "r²SCAN+rVV10 relaxation in a fixed cell, 6 runs (8 atoms, 20 k-points, cell with vacuum): from 6 s (3 steps) to 11 s (5 steps) on 16 vCPUs (AMD EPYC), summing to 49 s.", "r²SCAN+rVV10 single point with band energies, 4 runs (8 atoms, cell with vacuum): from 17 s (25 k-points, bands at 17 k-points) to 21 s (24 k-points, bands at 30 k-points) on 4 vCPUs (AMD EPYC), summing to 75 s.", "HSE06 single point with band energies (8 atoms, 24 k-points, bands at 2 k-points, cell with vacuum): 22 s on 32 vCPUs (AMD EPYC).", "HSE06 single point with band energies (8 atoms, 80 k-points, bands at 3 k-points): 17 s on 16 vCPUs (AMD EPYC).", "r²SCAN+rVV10+SOC single point with band energies (8 atoms, 12 k-points, bands at 13 k-points): 13 s on 16 vCPUs (AMD EPYC).", "Together these used 44 vCPU-minutes."]}}